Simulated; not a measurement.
{"formula": "CaPd5Au6", "space_group": "Cmmm", "property": "plasma frequency and Fermi velocity", "method": {"name": "r²SCAN", "program": "The DFT code and BoltzTraP2 26.3.1", "known_error": "In our tests on 28 metals, its plasma frequencies missed the measured ones by 13% in the median and were mostly too high, most of all in the magnets Fe and FeSn, at 1.7 and 2.6 times the measured."}, "notes": ["BoltzTraP2 interpolated the bands from 1224 irreducible k-points. The sums over the Fermi surface are at 300 K, without spin–orbit coupling. The plasma frequency is Drude's, unscreened. All electrons are taken to have one mean free path λ, which isn't calculated. Correlations that make electrons heavier are left out."], "structure": {"cell": {"a": 4.136, "b": 12.285, "c": 7.984}, "sites": [["Ca", "2a", 0, 0, 0], ["Pd", "2d", 0, 0, 0.5], ["Pd", "4i", 0, 0.3312, 0], ["Pd", "4j", 0, 0.3355, 0.5], ["Au", "4l", 0, 0.5, 0.2605], ["Au", "8n", 0, 0.1696, 0.2573]], "relaxed_in": "r²SCAN", "starting_structure": "a calculated one from the Alexandria database"}, "values": {"plasma_frequency_eV": 4.88, "rms_fermi_velocity_1e5_m_per_s": 6.58, "resistivity_times_mean_free_path_1e-16_ohm_m2": 14.9, "lowest_plasma_frequency_eV": 3.99, "highest_plasma_frequency_eV": 5.34, "resistivity_times_mean_free_path_along_best_axis_1e-16_ohm_m2": 12.7, "resistivity_times_mean_free_path_along_worst_axis_1e-16_ohm_m2": 22.5}, "ground_state": {"method": "r²SCAN", "program": "dft", "energy_above_hull_meV_per_atom": 27, "magnetic_order": "none"}, "notes_on_the_results": {"notes": ["The plasma frequency is 5.34 eV along a, 5.21 along b and 3.99 along c, with a root mean square of 4.88. On their own k-mesh, these sums have 0.36 states per eV and atom at the Fermi level.", "The resistivity times λ is 12.7 × 10⁻¹⁶ Ω m² along b, 12.9 along a and 22.5 along c, with a harmonic mean of 14.9."]}, "run_times": {"this_property": ["r²SCAN single point with band energies, 8 runs (12 atoms, 240 k-points): from 14 s (bands at 81 k-points) to 71 s (bands at 320 k-points) on 16 vCPUs, summing to 4.5 min.", "BoltzTraP2, band interpolation and Boltzmann transport, 4 runs (12 atoms, 8 bands): from 8 s (192 irreducible k-points) to 16 s (1,224 irreducible k-points) on 4 vCPUs (AMD EPYC), summing to 41 s.", "Together these used 75 vCPU-minutes."]}}